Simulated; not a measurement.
{"formula": "AlV3O9", "space_group": "C2/c", "property": "dielectric response", "method": {"name": "r²SCAN perturbation theory, at 0 K", "program": "dft", "known_error": "In our tests against measurements, in r²SCAN, electronic permittivities under 5, in transition metals' compounds, were typically 10% off (4 crystals), and static ones under 20 were 4% off (85, mostly measured at room temperature)."}, "notes": ["The indices and the reflectance, at normal incidence, hold well below the gap and above the vibrations, and the polarisability is by Clausius and Mossotti's relation. A single permittivity is a mean over directions, and the single index and the reflectance follow from the mean electronic permittivity. The principal indices are listed lowest first, and the birefringence is their spread.", "Tensors have x along a and y in the plane of a and b, and a Born tensor is that of the atom at its site's listed position, with a row for each direction of the field. An element's sites are numbered in the structure's order.", "The listed frequencies are harmonic, at Γ and transverse, with each degenerate set given once. Stability away from Γ wasn't calculated.", "The remaining notes are on the crystal's structure and ground state.", "In our tests on thirteen oxides of pentavalent V, the gap in r²SCAN was from 13% narrower than the measured one to 30% wider, and more often wider."], "structure": {"cell": {"a": 13.834, "b": 6.854, "c": 9.838, "beta": 125.85}, "sites": [["Al", "4c", 0.25, 0.25, 0], ["V", "4e", 0, 0.4858, 0.25], ["V", "8f", 0.1248, 0.1031, 0.1823], ["O", "4a", 0, 0, 0], ["O", "8f", 0.0734, 0.3337, 0.1939], ["O", "8f", 0.1033, 0.3762, 0.9076], ["O", "8f", 0.1693, 0.0355, 0.8476], ["O", "8f", 0.2333, 0.1294, 0.1586]], "relaxed_in": "r²SCAN", "starting_structure": "a calculated one from the Alexandria database"}, "values": {"static_permittivity": 8.69, "electronic_permittivity": 3.71, "ionic_permittivity": 4.99, "refractive_index": 1.93, "principal_refractive_indices": [1.907, 1.917, 1.954], "birefringence": 0.047, "reflectance_below_the_gap": 0.1, "electronic_polarisability_Å3_per_formula_unit": 21.4, "static_permittivity_tensor": [[8.23, 0, -0.04], [0, 9.31, 0], [-0.04, 0, 8.55]], "electronic_permittivity_tensor": [[3.67, 0, 0.01], [0, 3.82, 0], [0.01, 0, 3.64]], "born_charges_e": [{"site": "Al", "mean": 4.62, "tensor": [[4.72, 0.65, -1.13], [-1.14, 4.65, -0.25], [1.29, 0.72, 4.49]]}, {"site": "V1", "mean": 4.41, "tensor": [[4.81, 0, 0.22], [0, 4.91, 0], [-0.6, 0, 3.51]]}, {"site": "V2", "mean": 4.33, "tensor": [[3.99, -0.89, 0.22], [0.34, 4.42, 0.24], [-0.17, 0.61, 4.58]]}, {"site": "O1", "mean": -2.31, "tensor": [[-1.0, -0.45, -1.15], [-0.96, -1.62, -2.11], [-1.71, -1.84, -4.31]]}, {"site": "O2", "mean": -2.24, "tensor": [[-2.62, 2.4, 0.52], [2.18, -3.39, -0.5], [0.94, -1.1, -0.72]]}, {"site": "O3", "mean": -1.87, "tensor": [[-1.54, 0.55, -0.62], [0.89, -2.0, 1.5], [-0.79, 0.99, -2.08]]}, {"site": "O4", "mean": -1.77, "tensor": [[-0.86, -0.12, 0.16], [0.34, -1.89, -1.14], [0.18, -1.41, -2.56]]}, {"site": "O5", "mean": -1.81, "tensor": [[-3.24, -0.53, 0.75], [-0.42, -1.12, 0.15], [0.34, -0.04, -1.06]]}], "infrared_active_frequencies_cm-1": [44, 93, 101, 104, 124, 142, 170, 186, 211, 212, 232, 251, 264, 274, 278, 292, 303, 316, 328, 329, 346, 347, 360, 372, 397, 398, 440, 468, 472, 476, 522, 553, 680, 810, 868, 881, 924, 934, 944, 999, 1006, 1017], "permittivity_that_each_adds": [0.07, 0.02, 0.0, 0.01, 0.03, 0.05, 0.01, 0.02, 0.03, 0.07, 0.01, 0.01, 0.03, 0.0, 0.02, 0.18, 0.09, 0.21, 0.11, 0.0, 0.49, 0.42, 0.34, 0.15, 0.16, 0.04, 0.1, 0.25, 0.19, 0.0, 0.23, 0.06, 0.49, 0.37, 0.33, 0.1, 0.19, 0.05, 0.07, 0.0, 0.02, 0.0], "other_optical_frequencies_cm-1": [82, 124, 132, 166, 169, 172, 190, 198, 231, 263, 267, 284, 284, 309, 315, 334, 345, 356, 378, 386, 425, 485, 486, 520, 570, 760, 817, 880, 880, 977, 985, 1018, 1052], "highest_polar_longitudinal_frequency_cm-1": 1067}, "ground_state": {"method": "r²SCAN", "program": "dft", "energy_above_hull_meV_per_atom": 5, "magnetic_order": "none"}, "notes_on_the_results": {"notes": ["Of the 4.99 that the ions add to the mean permittivity, 0.49 comes from the vibration at 680 cm⁻¹ (kinetic energy 82% O and 18% V), 0.49 from that at 346 cm⁻¹ (59% O, 27% Al and 14% V) and 0.42 from that at 347 cm⁻¹ (74% O, 15% Al and 11% V). The lowest vibration that adds 0.1 or more is at 292 cm⁻¹ (68% O and 28% Al), and adds 0.18. The polar vibrations' mean frequency, weighted by what each adds and taken over inverse squares, is 378 cm⁻¹. That leaves out those under 104 cm⁻¹, which together add only 0.10.", "The lowest optical vibration's kinetic energy is 85% O and 11% V, and the highest one's 75% O and 25% V.", "The structure's symmetry forbids piezoelectricity."]}, "run_times": {"this_property": ["r²SCAN DFPT Γ-point phonons, permittivity and Born charges with their ground state (26 atoms, 45 k-points, further k-points of its own for the field's response): 61 s on 16 vCPUs (AMD EPYC)."]}}